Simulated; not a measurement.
{"formula": "Al4SbAs3", "space_group": "P-43m", "property": "surface energy and band edges", "of": {"face": "(1 0 0)", "terminations": ["half a plane of Al, with 2 As at 1.40 Å beneath it as cut", "half a plane of Al, with SbAs at 1.50 Å beneath it as cut"]}, "method": {"name": "r²SCAN+rVV10 on a slab, with HSE06 for the band edges that are marked so", "program": "dft", "known_error": "In our tests on ten faces, ionisation energies were on average 0.4 eV off in HSE06 and 0.8 in r²SCAN, and up to 1.1 and 1.7 too low (MgO), and seven faces' affinities 0.3 and 0.4 eV off on average, and up to 0.9 and 1.2; the surface energy is untested."}, "notes": ["The cut leaves half of one plane on each side, and a face that ends in a whole plane can have very different values.", "The cut breaks 8.9 Al–As (2.48 Å) and 3.0 Al–Sb (2.60 Å) bonds per nm², for the two new faces together.", "The slab's two sides differ, so its energy and stress are their means, and any pair of numbers is in the order of the terminations.", "The slab is bare and stoichiometric. A learned potential (PET-OMat) chose its cut and starting positions, from which r²SCAN+rVV10 relaxed it, with its middle held. A reconstruction may have been missed.", "The remaining notes are on the crystal's structure and ground state.", "Without spin–orbit coupling, a narrow gap in r²SCAN+rVV10 of a compound of Sb, Te, Hg or Tl can be too wide as well as too narrow.", "With spin–orbit coupling a gap in r²SCAN+rVV10 is usually too narrow, so it needn't be nearer the real one than the gap without."], "caution": "Some of these results are doubtful; see the notes after them.", "values": {"mean_surface_energy_J_per_m2": 1.16, "ionisation_energy_eV": [5.7, 5.31], "electron_affinity_eV": [4.65, 4.25], "ionisation_energy_hse06_eV": [5.85, 5.45], "electron_affinity_hse06_eV": [4.49, 4.1], "mean_tensile_surface_stress_averaged_over_directions_N_per_m": 0.1, "outer_atoms_move_out_from_slab_middle_A": [{"Al": -1.55}, {"Al": -1.51}]}, "structure": {"cell": {"a": 5.79}, "sites": [["Al", "4e", 0.2591, 0.2591, 0.2591], ["Sb", "1a", 0, 0, 0], ["As", "3c", 0, 0.5, 0.5]], "relaxed_in": "r²SCAN+rVV10", "starting_structure": "an ordered model of a disordered alloy, made by putting other elements into a structure from the Materials Project or the Crystallography Open Database and relaxing it with the learned potential PET-OMat", "slab": {"atoms": 64, "thickness_A": 23.2, "surface_cell": {"a": 5.79, "b": 11.58, "gamma": 90.0}}}, "ground_state": {"method": "r²SCAN+rVV10", "program": "dft", "energy_above_hull_meV_per_atom": 30, "magnetic_order": "none"}, "notes_on_the_results": {"notes": ["Relaxing moves Al atoms by up to 1.6 Å, so the values are of a face that has rearranged, and may no longer end as it was cut.", "The values leave out spin–orbit coupling, which takes the crystal's gap from 1.06 to 0.92 eV, and can move both band edges.", "Another cut of this face gives 1.2 J/m²."]}, "run_times": {"this_property": ["The learned potential PET-OMat, first guess at the structure, which DFT may not use (8 atoms): 10 s on 4 vCPUs (Intel Xeon).", "The learned potential PET-OMat, screening and relaxations of candidate slabs, 3 runs (at most 128 atoms): from 56 s (1 face) to 4.5 min (9 faces) on 16 vCPUs (AMD EPYC), summing to 6.5 min.", "r²SCAN+rVV10 single point, 23 runs: from 12 s (24 atoms, 12 k-points, cell with vacuum) to 3.6 min (64 atoms, 50 k-points, cell with vacuum) on 16 vCPUs (AMD EPYC), summing to 18 min.", "r²SCAN+rVV10 single point, 7 runs: from 10 s (8 atoms, 72 k-points) to 86 s (8 atoms, 1,300 k-points) on 4 vCPUs (AMD EPYC), summing to 3.2 min.", "r²SCAN+rVV10 relaxation in a fixed cell, 10 runs (cell with vacuum): from 17 s (24 atoms, 6 k-points, 4 steps) to 2.1 min (96 atoms, 4 k-points, 8 steps) on 16 vCPUs (AMD EPYC), summing to 8.0 min.", "r²SCAN+rVV10 single point with band energies, 5 runs (cell with vacuum): from 48 s (40 atoms, 12 k-points, bands at 22 k-points) to 3.5 min (96 atoms, 9 k-points, bands at 12 k-points) on 16 vCPUs (AMD EPYC), summing to 9.2 min.", "r²SCAN+rVV10 single point with band energies, 2 runs (8 atoms, bands at 1 k-point): 5 s (32 k-points) and 8 s (5×5×5 k-mesh) on 4 vCPUs (AMD EPYC).", "HSE06 single point with band energies (8 atoms, 5×5×5 k-mesh, bands at 1 k-point): 22 s on 16 vCPUs (AMD EPYC).", "HSE06 single point, 4 runs (6 k-points, cell with vacuum): from 3.5 min (24 atoms) to 27 min (48 atoms) on 16 vCPUs (AMD EPYC), summing to 68 min.", "HSE06 single point (64 atoms, 4 k-points, cell with vacuum): 1.9 h on 32 vCPUs (AMD EPYC).", "Together these used 90 vCPU-hours.", "These runs were for 6 cuts of its faces together."]}}